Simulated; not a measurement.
{"formula": "Ru2TiSi", "space_group": "Fm-3m", "property": "relaxed structure and ground state", "method": {"name": "B3LYP", "program": "dft", "in_general": "The crystal is relaxed with density functional theory in a plane-wave PAW code, using B3LYP, a hybrid functional that was fitted to molecules, with a fifth of exact exchange, with spin. DFT starts from a learned potential's guess (PET-MAD or PET-OMat) where that lies near the starting structure, and from the starting structure too where the guess goes far. A few collinear magnetic orders are tried wherever a moment survives, and the relaxation keeps the starting symmetry unless such an order lowers it. All this is at 0 K, for perfectly ordered crystals, without zero-point energy, spin–orbit coupling, a Hubbard U or long-range dispersion forces. Here r²SCAN relaxes each crystal first and searches its magnetic orders. B3LYP then relaxes it again on a coarser k-mesh, and its energy is corrected to the usual mesh by the change that r²SCAN shows between the two. In HSE06, where we tested it, that leaves an error of about 2 meV per atom in an insulator, and up to 20 in a metal. Where both functionals give a crystal no moments and a gap of over 0.15 eV, and r²SCAN shows that the coarser mesh displaces its structure, that is corrected in the same way."}, "structure": {"cell": {"a": 6.006}, "sites": [["Ru", "8c", 0.25, 0.25, 0.25], ["Ti", "4a", 0, 0, 0], ["Si", "4b", 0.5, 0.5, 0.5]], "relaxed_in": "B3LYP", "starting_structure": "a calculated one from the Materials Cloud three-dimensional crystals database, as copied in the data set Massive Atomic Diversity", "before_relaxation": {"space_group": "Fm-3m", "cell": {"a": 5.933}, "sites": [["Ru", "8c", 0.25, 0.25, 0.25], ["Ti", "4a", 0, 0, 0], ["Si", "4b", 0.5, 0.5, 0.5]]}}, "values": {"volume_Å3_per_atom": 13.54, "density_g_per_cm3": 8.53, "band_gap_eV": 1.14, "least_direct_gap_eV": 1.47, "magnetic_order": "none"}, "notes_on_the_results": {"notes": ["Relaxed Ru₂TiSi: space group Fm-3m, 4 atoms in the primitive cell, 13.54 Å³ per atom, 8.53 g/cm³", "Neighbours: Ru has 4 Si at 2.60 Å, 4 Ti at 2.60 Å and 6 Ru at 3.00 Å. Ti has 8 Ru at 2.60 Å and 6 Si at 3.00 Å. Si has 8 Ru at 2.60 Å and 6 Ti at 3.00 Å.", "Formation energy: −1.036 eV per atom, from hcp Ru (space group P6_3/mmc), hcp Ti (space group P6_3/mmc) and Si (space group Fd-3m).", "Magnetism: no moments. No lower state with moments came from a search in r²SCAN, or from a start with high spins in B3LYP.", "r²SCAN had relaxed the crystal to 13.23 Å³ per atom.", "Band gap (B3LYP): 1.14 eV, indirect, from Γ to X. The least direct gap is 1.47 eV, at Γ. On this structure r²SCAN's gap is 0.15 eV, and its least direct gap is 0.66 eV."]}, "run_times": {"this_calculation": ["The learned potential PET-MAD, first guess at the structure, which DFT may not use (4 atoms): 12 s on 4 vCPUs (Intel Xeon).", "r²SCAN single point, 7 runs (4 atoms): from 3 s (1,024 k-points) to 8 s (6×6×6 k-mesh, spin-polarised, light settings) on 4 vCPUs, summing to 28 s.", "r²SCAN relaxation (4 atoms, 7×7×7 k-mesh, 4 steps): 4 s on 4 vCPUs (AMD EPYC 9R45).", "B3LYP single point, 3 runs (4 atoms): from 4 s (5×5×5 k-mesh) to 6 s (5×5×5 k-mesh, spin-polarised) on 16 vCPUs (AMD EPYC), summing to 15 s.", "B3LYP single point (4 atoms, 5×5×5 k-mesh, spin-polarised): 8 s on 16 vCPUs (AMD EPYC).", "B3LYP relaxation (4 atoms, 5×5×5 k-mesh, 4 steps): 11 s on 16 vCPUs (AMD EPYC).", "r²SCAN single point with band energies, 2 runs (4 atoms, 432 k-points): 3 s (bands at 83 k-points) and 3 s (bands at 6 k-points) on 4 vCPUs (AMD EPYC).", "B3LYP single point with band energies (4 atoms, 7×7×7 k-mesh, bands at 1 k-point): 13 s on 16 vCPUs (AMD EPYC).", "Together these used 16 vCPU-minutes."]}}